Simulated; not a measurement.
{"film": "amorphous As₂Se₃", "guest": "Ni", "charge": "+1", "method": "Plane-wave PAW DFT in our DFT code, at Γ, in fixed periodic cells with one added atom of the guest. Many starts were proposed by a learned potential, and r²SCAN found every structure here, with a cutoff of 330 eV, coarse grids and a held total spin. Energies are single points at those structures, with a free spin and the program's search for lower electronic states, in r²SCAN, r²SCAN+rVV10 and PBEsol at 570 eV, and in HSE06 and DD-PBE0 at 510 eV. (The cutoffs are smooth, and the program's warnings quote their upper ends, 10% higher.) Another method may prefer another site, spin or path than r²SCAN's. DD-PBE0 is PBE0 with 1/ε∞ of exact exchange, here 0.13. A full shell with a wide gap was tested for a magnetic state only in r²SCAN. There is no spin–orbit coupling, and no thermal or zero-point term. A cell's highest filled and lowest empty Kohn–Sham levels are given where they lie at the guest, shifted for its images, which can put them outside the gap.", "cells": "The film is modelled by 6 periodic cells, with no surface, which were chosen from 10 for a low energy and a wide gap. First a learned NEP potential quenched them from the melt at a median rate of about 0.5 K/ps under 0.3 GPa, and the learned PET-MAD-S 1.6 annealed those. r²SCAN, in an earlier build of our DFT code, then aged each by keeping whichever of over 100 local disturbances lowered it, and r²SCAN+rVV10 relaxed it to zero stress. This record uses 2 of them.", "check_against_measurements": "r²SCAN's barriers of Ag⁺ and Au⁺ are 33% and 23% under tracers' 0.89 and 1.15 eV in bulk glass (Süptitz and Willert, phys. stat. sol. (a), 1975). In the method's main check, which it missed, singly charged ions' barriers in SiO₂ and As₂Se₃ were about a quarter too low.", "known_errors": "Cells' barriers scatter by a median 21% of their mean. A missed chain leaves a barrier too high, and a missed site too low. Searched twice as hard from another seed, 11 barriers under 2.8 eV moved by a mean of 7% (37% at worst). Higher ones are usually too high: 11 moved by a mean of 12% (39% at worst), mostly downwards. The RPA, at r²SCAN's structures, differed from 113 full shells' barriers by a mean of 4%, and VASP's r²SCAN from 14 barriers by 1%. In cells four times as large, 9 barriers at charge +1 moved by a mean of 1.4%, and 3 other saddles weren't found again. Real films have rarer and deeper traps, and other defects, than a few small cells do.", "film_alone": {"atoms_in_a_cell": {"As": 42, "Se": 63}, "density_g_per_cm3": 4.47, "r²SCAN_permittivity_at_Γ_as_a_median_of_three_cells": {"static": 10.57, "optical": 7.47}, "gap_at_Γ_eV": {"r²SCAN": 1.52, "r²SCAN+rVV10": 1.5, "PBEsol": 1.23, "HSE06": 2.0, "DD-PBE0": 2.0}, "flaws_summed_over_these_cells": {"As with 4 bonds": 1, "Se with 3 bonds": 2, "Se with 1 bonds": 1}}, "definitions": "A cell's barrier is the highest top on the lowest chain of hops found that takes the guest from its lowest site to a site at least 10 Å away, and counts from the lowest site. The search, in r²SCAN, pulled the guest from the low sites in many directions, ran elastic bands between some of them, converged the saddles that mattered, and relaxed to both sides of each. The other methods were run only at the first site and r²SCAN's one or two highest tops, so they can miss their own highest. It's that atom's own barrier, with no field and no other defect. The charge is the whole cell's, and the barrier has no correction for its images. The film's strain energy is that of its atoms as they stand, with the guest taken away, over the untouched film. Its lasting change compares the last site with the first, each emptied and relaxed. Two of the film's atoms count as bonded up to 0.33 Å over their covalent radii's sum, unless both are Si, Ge, B or P and they share two or more N, O or C neighbours. A bond is listed as broken or made only if their distance also changes by over 0.5 Å, and a metal's contacts with metals, Si or Ge aren't listed.", "this_charge's_mean_energy_over_the_stablest_at_mid-gap_eV": {"r²SCAN": 0.51, "HSE06": 0.09}, "mean_barrier_eV": {"r²SCAN": 0.98, "r²SCAN+rVV10": 0.97, "PBEsol": 1.1, "HSE06": 1.12, "DD-PBE0": 1.0}, "methods_spread_percent_of_r²SCAN's": 15, "methods_agree_on_the_cells'_order": false, "rates": {"about": "log₁₀ of the rate a second of such a move, from each method's mean barrier, with an assumed prefactor of 10¹³ a second, no field, and the film and the charge unchanged. An error of 0.2 eV is 1.5 powers of ten at 400 °C.", "100 °C": {"r²SCAN": -0.2, "r²SCAN+rVV10": -0.1, "PBEsol": -1.9, "HSE06": -2.1, "DD-PBE0": -0.5, "r²SCAN's_slowest_and_fastest_cells": [-2.0, 1.5]}, "400 °C": {"r²SCAN": 5.7, "r²SCAN+rVV10": 5.7, "PBEsol": 4.8, "HSE06": 4.6, "DD-PBE0": 5.5, "r²SCAN's_slowest_and_fastest_cells": [4.7, 6.6]}}, "by_cell": {"cell 1": {"search": "172 pulls and 8 bands met 131 sites and 32 converged saddles, in 9,398 force calls, of which the last 3,840 gained little or nothing.", "barrier_eV": {"r²SCAN": 0.85, "r²SCAN+rVV10": 0.84, "PBEsol": 0.92, "HSE06": 1.41, "DD-PBE0": 1.07}, "r²SCAN": {"lowest_site": {"film's_bonds_changed": "none", "neighbours_Å": "Se 2.37, Se 2.40, Se 2.41, Se 2.47", "guest's_Bader_charge_e": 0.47, "cell's_moment_μB": 1.0, "guest's_Hirshfeld_moment_μB": 0.88, "highest_filled_level": {"over_the_film's_valence_edge_eV": 0.28, "share_on_the_guest": 0.58}, "lowest_empty_level": {"over_the_film's_valence_edge_eV": 1.22, "share_on_the_guest": 0.47}, "film's_strain_energy_eV": 0.47, "atoms_within_3.6_Å_of_the_guest_xyz": "Se -1.76 -0.78 -1.38; Se 2.15 -0.91 -0.56; Se -0.06 -0.05 2.41; Se -0.35 2.40 -0.44; As 1.32 2.51 1.32; As 1.96 0.14 -2.73"}, "highest_top": {"distance_from_the_lowest_site_Å": 8.9, "film's_bonds_changed_since_then": {"broken": {"As–Se": 3}, "made": {"As–Se": 2}}, "neighbours_Å": "Se 2.25, Se 2.32, As 2.34, Se 2.37, Se 2.88", "guest's_Bader_charge_e": 0.39, "cell's_moment_μB": 1.0, "guest's_Hirshfeld_moment_μB": 0.5, "lowest_empty_level": {"over_the_film's_valence_edge_eV": 0.42, "share_on_the_guest": 0.38}, "film's_strain_energy_eV": 2.15, "atoms_within_3.6_Å_of_the_guest_xyz": "Se 1.59 -1.41 -0.71; Se 1.20 1.85 -0.71; As -2.03 -0.82 0.81; Se -0.57 0.52 2.24; Se -2.05 1.00 -1.77; As 0.08 3.37 0.68; As 0.51 -1.54 3.12; Se -1.26 -3.01 1.35"}, "hops": [{"top_eV": 0.68, "neighbours_at_the_top_Å": "Se 2.36, Se 2.37, Se 2.41, Se 2.45", "next_site_eV": 0.23, "neighbours_there_Å": "Se 2.35, Se 2.39, Se 2.39, Se 2.41", "guest_moves_Å": 4.8, "film's_largest_move_Å": 1.6, "lesser_sites_passed": 4}, {"top_eV": 0.79, "neighbours_at_the_top_Å": "Se 2.27, Se 2.34, As 2.39, Se 2.52, Se 2.70", "next_site_eV": 0.49, "neighbours_there_Å": "Se 2.27, Se 2.28, Se 2.31, As 2.34", "guest_moves_Å": 2.0, "film's_largest_move_Å": 1.2, "lesser_sites_passed": 2}, {"top_eV": 0.81, "neighbours_at_the_top_Å": "Se 2.27, As 2.35, Se 2.36, As 2.43, Se 3.02", "next_site_eV": -0.03, "neighbours_there_Å": "As 2.32, Se 2.32, Se 2.35, As 2.36, Se 2.36", "guest_moves_Å": 1.8, "film's_largest_move_Å": 1.1}, {"top_eV": 0.78, "neighbours_at_the_top_Å": "As 2.31, Se 2.40, Se 2.42, Se 2.44, As 2.64, Se 2.91", "next_site_eV": 0.53, "neighbours_there_Å": "Se 2.36, Se 2.40, Se 2.42, Se 2.56, As 2.62", "guest_moves_Å": 2.4, "film's_largest_move_Å": 1.2, "lesser_sites_passed": 2}, {"top_eV": 0.79, "neighbours_at_the_top_Å": "Se 2.30, Se 2.33, Se 2.38, As 2.50, Se 2.96", "next_site_eV": 0.38, "neighbours_there_Å": "Se 2.31, As 2.36, Se 2.39, Se 2.41, Se 2.50", "guest_moves_Å": 2.5, "film's_largest_move_Å": 1.5, "lesser_sites_passed": 1}, {"top_eV": 0.85, "neighbours_at_the_top_Å": "Se 2.25, Se 2.32, As 2.34, Se 2.37, Se 2.88", "next_site_eV": 0.66, "neighbours_there_Å": "Se 2.27, As 2.34, Se 2.37, Se 2.42, Se 2.70", "guest_moves_Å": 2.6, "film's_largest_move_Å": 1.0, "lesser_sites_passed": 2}], "film's_bonds_changed_at_the_end": {"broken": {"As–Se": 4}, "made": {"As–Se": 2}}, "lasting_change_in_the_film_eV": 0.0}}, "cell 2": {"search": "134 pulls and 5 bands met 126 sites and 16 converged saddles, in 5,951 force calls, of which the last 3,930 gained little or nothing.", "barrier_eV": {"r²SCAN": 1.11, "r²SCAN+rVV10": 1.1, "PBEsol": 1.28, "HSE06": 0.83, "DD-PBE0": 0.94}, "r²SCAN": {"lowest_site": {"film's_bonds_changed": {"broken": {"As–Se": 2}}, "neighbours_Å": "Se 2.30, Se 2.33, As 2.36, Se 2.43, Se 2.56", "guest's_Bader_charge_e": 0.45, "cell's_moment_μB": 1.0, "guest's_Hirshfeld_moment_μB": 0.75, "lowest_empty_level": {"over_the_film's_valence_edge_eV": 0.5, "share_on_the_guest": 0.48}, "film's_strain_energy_eV": 1.42, "atoms_within_3.6_Å_of_the_guest_xyz": "Se -0.41 -0.83 2.11; Se 0.35 1.37 -1.86; As 2.32 -0.39 -0.04; Se -0.40 -1.87 -1.49; Se -2.33 1.02 0.32; As -1.43 1.40 2.59"}, "highest_top": {"distance_from_the_lowest_site_Å": 10.1, "film's_bonds_changed_since_then": {"broken": {"As–Se": 1}, "made": {"As–Se": 2}}, "neighbours_Å": "Se 2.32, Se 2.37, Se 2.37, Se 3.02", "guest's_Bader_charge_e": 0.47, "cell's_moment_μB": 1.0, "guest's_Hirshfeld_moment_μB": 0.81, "highest_filled_level": {"over_the_film's_valence_edge_eV": 0.15, "share_on_the_guest": 0.76}, "film's_strain_energy_eV": 0.43, "atoms_within_3.6_Å_of_the_guest_xyz": "Se -0.54 -2.25 -0.08; Se 0.02 2.19 0.90; Se -0.48 0.83 -2.17; Se -2.09 -0.36 2.15; As -2.48 2.06 -1.29"}, "hops": [{"top_eV": 0.92, "neighbours_at_the_top_Å": "Se 2.29, Se 2.32, As 2.36, As 2.53, As 3.02", "next_site_eV": 0.43, "neighbours_there_Å": "Se 2.29, As 2.33, Se 2.41, Se 2.41, As 2.44", "guest_moves_Å": 2.1, "film's_largest_move_Å": 1.0}, {"top_eV": 0.64, "neighbours_at_the_top_Å": "As 2.29, Se 2.35, Se 2.42, As 2.47, Se 2.51, Se 2.94", "next_site_eV": 0.5, "neighbours_there_Å": "As 2.34, Se 2.35, Se 2.36, Se 2.40, As 2.53", "guest_moves_Å": 1.7, "film's_largest_move_Å": 1.0, "lesser_sites_passed": 3}, {"top_eV": 0.9, "neighbours_at_the_top_Å": "Se 2.34, As 2.38, Se 2.41, Se 2.41", "next_site_eV": 0.59, "neighbours_there_Å": "Se 2.31, As 2.37, Se 2.39, Se 2.49, Se 2.73", "guest_moves_Å": 3.5, "film's_largest_move_Å": 0.7, "lesser_sites_passed": 3}, {"top_eV": 0.89, "neighbours_at_the_top_Å": "Se 2.30, Se 2.34, Se 2.39, As 2.78, As 2.93", "next_site_eV": 0.71, "neighbours_there_Å": "Se 2.43, Se 2.44, Se 2.51, Se 2.52, Se 2.54", "guest_moves_Å": 2.3, "film's_largest_move_Å": 1.5, "lesser_sites_passed": 1}, {"top_eV": 0.85, "neighbours_at_the_top_Å": "Se 2.35, Se 2.35, Se 2.39, Se 2.88", "next_site_eV": 0.6, "neighbours_there_Å": "Se 2.34, Se 2.39, Se 2.40, Se 2.43", "guest_moves_Å": 2.3, "film's_largest_move_Å": 0.6, "lesser_sites_passed": 1}, {"top_eV": 1.11, "neighbours_at_the_top_Å": "Se 2.32, Se 2.37, Se 2.37, Se 3.02", "next_site_eV": 0.98, "neighbours_there_Å": "Se 2.33, Se 2.39, Se 2.41, Se 2.44", "guest_moves_Å": 1.6, "film's_largest_move_Å": 0.7}], "film's_bonds_changed_at_the_end": {"broken": {"As–Se": 1}, "made": {"As–Se": 2}}, "lasting_change_in_the_film_eV": 0.0}}}, "doubts": ["Some of these results are doubtful; see the notes after them."], "notes_on_the_results": {"doubts": ["At the highest top in cell 1, the program questions the state or energy in HSE06 and DD-PBE0 (changed_orbitals).", "At the lowest site in cell 1, the guest binds to or undoes a flaw of the cell's own (As with 4 bonds), which may hold some of the charge, and may be rarer in a real film.", "At the lowest site in cell 2, the guest binds to or undoes a flaw of the cell's own (Se with 1 bonds, Se with 3 bonds), which may hold some of the charge, and may be rarer in a real film.", "In cell 2 a clearly lower chain goes 9.5 Å, so the barrier depends much on the distance that is asked."]}, "run_times": ["further relaxations at one charge, in r²SCAN at the searches' cutoff, in our DFT code, 2 runs (106 atoms): 217 to 243 s each on one H100.", "a stretch of the search for hops, in r²SCAN at the searches' cutoff, in our DFT code, 2 runs (106 atoms): 1,524 to 2,453 s each on one H100.", "single points in r²SCAN, with the search for lower states, in our DFT code, 6 runs (105 to 106 atoms): 1,015 to 2,810 s each on 8 vCPUs (AMD EPYC 9755, Intel Xeon 6975P-C).", "single points in r²SCAN, then r²SCAN+rVV10, then PBEsol, with the search for lower states, in our DFT code, 6 runs (106 atoms): 733 to 1,824 s each on 8 vCPUs (AMD EPYC 9755, Intel Xeon Platinum 8488C).", "single points in HSE06, then DD-PBE0, with the search for lower states, in our DFT code, 6 runs (106 atoms): 53 to 82 s each on one H100.", "relaxations of the film with the guest taken out, in r²SCAN at the searches' cutoff, in our DFT code, 2 runs (105 atoms): 300 to 455 s each on 4 vCPUs (AMD EPYC 9755)."]}